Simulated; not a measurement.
{"formula": "Na2PtF6", "space_group": "P321", "property": "phonon spectrum", "method": {"name": "harmonic phonons by finite displacements in r²SCAN", "program": "The DFT code for the forces and phonopy 4.13 for the dynamical matrices, with our own scripts for the force constants, their interpolation and the sums", "known_error": "In our tests of r²SCAN on insulators without moments, the highest optical frequency at Γ, without any longitudinal shift, was typically 1.3% from the measured one (91 crystals) and the entropy at 298 K 1.2% (62), with nine in ten within about 6 and 4%, but one soft polar mode was 30% too low. Those tests had phonopy's usual interpolation, and not this one, which hasn't been tested against measurement. It's least sure for the softest sound waves, which it can make too stiff or too soft, and so for the displacements, above all in layers, chains or molecules."}, "notes": ["The force constants are from frozen waves at 4 distinct wavevectors, on a superlattice that is at least 10 Å across.", "The LO–TO splitting is from Born charges and ε∞ found by perturbation theory with r²SCAN.", "The optical frequencies at Γ are without the shift of the longitudinal modes.", "The sums over the modes are given whether or not the crystal survives to each temperature, and leave out anharmonicity and thermal expansion.", "An instability between the calculated wavevectors could be missed, as could a weak one to a uniform strain.", "The Debye temperature is that of a Debye spectrum with the same mean frequency, and can lie far from the usual one, which rests on the sound waves.", "The values leave out spin–orbit coupling.", "The remaining notes are on the crystal's structure and ground state.", "In our tests on compounds of Rh, Ir, Pd, Pt or Au with oxygen or a halogen, the gap in r²SCAN was typically 30 to 50% narrower than HSE06's, which may itself be too wide.", "With spin–orbit coupling a gap in r²SCAN is usually too narrow, so it needn't be nearer the real one than the gap without."], "structure": {"cell": {"a": 9.301, "c": 5.11}, "sites": [["Na", "3e", 0.3676, 0, 0], ["Na", "3f", 0.7014, 0, 0.5], ["Pt", "1a", 0, 0, 0], ["Pt", "2d", "1/3", "2/3", 0.4967], ["F", "6g", 0.095, 0.2016, 0.2086], ["F", "6g", 0.1348, 0.5849, 0.2821], ["F", "6g", 0.2208, 0.4671, 0.7107]], "relaxed_in": "r²SCAN", "starting_structure": "a calculated one from the Materials Project"}, "values": {"has_imaginary_modes": false, "highest_frequency_cm-1": 618, "optical_frequencies_at_gamma_cm-1": [37, 41, 57, 57, 58, 58, 75, 88, 88, 91, 91, 111, 113, 113, 116, 160, 163, 163, 171, 171, 176, 176, 176, 180, 182, 182, 184, 184, 188, 202, 202, 202, 208, 213, 213, 218, 218, 223, 231, 231, 241, 241, 260, 269, 269, 272, 272, 273, 278, 282, 282, 296, 302, 302, 305, 306, 306, 306, 323, 323, 558, 560, 560, 562, 571, 571, 572, 572, 573, 582, 582, 591, 593, 593, 593, 597, 597, 603], "highest_longitudinal_frequency_at_gamma_cm-1": 618, "frequencies_at_zone_boundary_cm-1": {"M": [29, 33, 35, 35, 38, 45, 56, 61, 65, 73, 82, 85, 94, 104, 105, 113, 116, 118, 154, 155, 159, 164, 166, 170, 172, 176, 182, 184, 190, 190, 197, 198, 200, 204, 205, 207, 208, 212, 213, 221, 228, 232, 239, 239, 247, 264, 264, 267, 269, 275, 276, 278, 281, 282, 299, 301, 303, 305, 307, 308, 314, 327, 329, 559, 562, 564, 567, 568, 570, 573, 574, 574, 577, 585, 585, 591, 592, 603, 607, 609, 615], "L": [38, 42, 46, 48, 51, 55, 56, 58, 61, 72, 79, 93, 94, 98, 104, 111, 120, 121, 153, 157, 160, 168, 169, 170, 175, 177, 184, 186, 187, 190, 190, 194, 197, 198, 202, 206, 208, 215, 216, 218, 224, 227, 231, 237, 241, 263, 267, 267, 272, 272, 275, 281, 284, 288, 297, 300, 307, 307, 308, 310, 311, 321, 321, 562, 563, 566, 569, 570, 571, 573, 574, 574, 582, 583, 587, 587, 591, 592, 596, 597, 603], "A": [48, 48, 50, 52, 52, 52, 56, 60, 60, 75, 75, 97, 97, 97, 111, 112, 112, 129, 154, 154, 156, 161, 161, 164, 164, 166, 175, 185, 191, 191, 202, 202, 208, 209, 209, 210, 210, 210, 211, 214, 227, 227, 233, 233, 242, 261, 261, 269, 275, 275, 278, 281, 283, 283, 296, 300, 306, 306, 307, 307, 311, 320, 320, 562, 562, 568, 571, 571, 573, 573, 576, 576, 581, 581, 586, 586, 590, 590, 597, 600, 606]}, "dispersion_cm-1": {"(ζ, 0, 0)": {"ζ = 0": [0, 0, 0, 37, 41, 57, 57, 58, 58, 75, 88, 88, 91, 95, 111, 113, 115, 116, 159, 163, 163, 171, 171, 176, 176, 177, 179, 182, 182, 184, 188, 192, 202, 202, 208, 208, 213, 216, 218, 223, 224, 231, 231, 241, 241, 260, 269, 269, 272, 273, 274, 278, 282, 282, 296, 302, 303, 305, 306, 306, 312, 323, 330, 558, 560, 562, 571, 571, 572, 572, 573, 582, 582, 591, 592, 593, 593, 595, 597, 603, 618], "ζ = 1/4*": [17, 19, 33, 36, 40, 48, 50, 62, 63, 74, 83, 85, 96, 99, 109, 114, 115, 116, 156, 158, 160, 166, 170, 173, 176, 177, 180, 185, 187, 188, 190, 194, 199, 203, 206, 210, 211, 213, 218, 220, 229, 231, 235, 241, 243, 261, 267, 267, 270, 275, 276, 279, 280, 282, 298, 300, 304, 305, 306, 307, 313, 325, 329, 559, 561, 562, 570, 570, 571, 573, 573, 579, 580, 586, 586, 591, 592, 602, 604, 605, 617], "ζ = 1/2": [29, 33, 35, 35, 38, 45, 56, 61, 65, 73, 82, 85, 94, 104, 105, 113, 116, 118, 154, 155, 159, 164, 166, 170, 172, 176, 182, 184, 190, 190, 197, 198, 200, 204, 205, 207, 208, 212, 213, 221, 228, 232, 239, 239, 247, 264, 264, 267, 269, 275, 276, 278, 281, 282, 299, 301, 303, 305, 307, 308, 314, 327, 329, 559, 562, 564, 567, 568, 570, 573, 574, 574, 577, 585, 585, 591, 592, 603, 607, 609, 615]}, "(ζ, ζ, 0)": {"ζ = 0": [0, 0, 0, 37, 41, 57, 57, 58, 58, 75, 88, 88, 91, 95, 111, 113, 115, 116, 159, 163, 163, 171, 171, 176, 176, 177, 179, 182, 182, 184, 188, 192, 202, 202, 208, 208, 213, 216, 218, 223, 224, 231, 231, 241, 241, 260, 269, 269, 272, 273, 274, 278, 282, 282, 296, 302, 303, 305, 306, 306, 312, 323, 330, 558, 560, 562, 571, 571, 572, 572, 573, 582, 582, 591, 592, 593, 593, 595, 597, 603, 618], "ζ = 1/3*": [28, 34, 34, 39, 40, 40, 60, 60, 67, 73, 80, 80, 102, 102, 104, 113, 113, 118, 154, 155, 155, 167, 167, 167, 177, 182, 182, 184, 184, 188, 201, 201, 201, 204, 204, 206, 209, 212, 212, 221, 221, 237, 241, 243, 243, 264, 264, 264, 271, 274, 274, 281, 281, 281, 301, 301, 304, 306, 306, 306, 314, 328, 328, 560, 560, 563, 567, 567, 570, 573, 574, 576, 576, 585, 585, 592, 592, 602, 607, 613, 613], "ζ = 1/2": [29, 33, 35, 35, 38, 45, 56, 61, 65, 73, 82, 85, 94, 104, 105, 113, 116, 118, 154, 155, 159, 164, 166, 170, 172, 176, 182, 184, 190, 190, 197, 198, 200, 204, 205, 207, 208, 212, 213, 221, 228, 232, 239, 239, 247, 264, 264, 267, 269, 275, 276, 278, 281, 282, 299, 301, 303, 305, 307, 308, 314, 327, 329, 559, 562, 564, 567, 568, 570, 573, 574, 574, 577, 585, 585, 591, 592, 603, 607, 609, 615]}, "(0, 0, ζ)": {"ζ = 0": [0, 0, 0, 37, 41, 57, 57, 58, 58, 88, 88, 91, 91, 94, 112, 113, 113, 116, 160, 163, 163, 171, 171, 176, 176, 176, 180, 182, 182, 184, 184, 188, 202, 202, 202, 213, 213, 217, 218, 218, 225, 231, 231, 241, 241, 261, 269, 269, 272, 272, 273, 282, 282, 292, 296, 302, 302, 306, 306, 306, 306, 323, 323, 558, 560, 560, 571, 571, 572, 572, 573, 582, 582, 591, 592, 593, 593, 597, 597, 603, 615], "ζ = 1/4*": [29, 30, 39, 45, 46, 52, 56, 58, 61, 79, 89, 92, 102, 102, 107, 112, 112, 120, 151, 156, 157, 162, 163, 172, 174, 175, 183, 185, 188, 190, 195, 196, 198, 198, 207, 208, 212, 216, 220, 223, 226, 228, 230, 236, 244, 260, 264, 266, 274, 276, 277, 281, 282, 285, 298, 300, 304, 304, 305, 309, 310, 321, 322, 561, 562, 563, 570, 570, 571, 572, 579, 580, 581, 586, 588, 591, 591, 591, 593, 602, 612], "ζ = 1/2": [48, 48, 50, 52, 52, 52, 56, 60, 60, 75, 75, 97, 97, 97, 111, 112, 112, 129, 154, 154, 156, 161, 161, 164, 164, 166, 175, 185, 191, 191, 202, 202, 208, 209, 209, 210, 210, 210, 211, 214, 227, 227, 233, 233, 242, 261, 261, 269, 275, 275, 278, 281, 283, 283, 296, 300, 306, 306, 307, 307, 311, 320, 320, 562, 562, 568, 571, 571, 573, 573, 576, 576, 581, 581, 586, 586, 590, 590, 597, 600, 606]}}, "density_of_states": {"bin_width_cm-1": 40, "percent_of_modes": [3, 10, 9, 4, 15, 13, 10, 11, 2, 0, 0, 0, 0, 0, 19, 3]}, "mean_frequency_cm-1": 276, "mean_frequency_by_element_cm-1": {"Na": 195, "Pt": 188, "F": 317}, "debye_temperature_of_the_mean_frequency_K": 529, "widest_gap_cm-1": 228, "branch_groups": [{"branches": 18, "range_cm-1": [0, 129], "kinetic_energy_percent": {"F": 57, "Pt": 31, "Na": 12}}, {"branches": 27, "range_cm-1": [150, 247], "kinetic_energy_percent": {"Na": 49, "F": 47}}, {"branches": 18, "range_cm-1": [259, 330], "kinetic_energy_percent": {"F": 82, "Na": 14}}, {"branches": 18, "range_cm-1": [558, 618], "kinetic_energy_percent": {"F": 90}}], "zero_point_energy_meV_per_atom": 51.3, "vibrational_free_energy_meV_per_atom": {"50 K": 51, "100 K": 48, "200 K": 33, "298 K": 10, "600 K": -100, "1000 K": -302}, "vibrational_entropy_J_per_K_mol_atoms": {"50 K": 3.2, "100 K": 8.6, "200 K": 18.7, "298 K": 26.5, "600 K": 42.2, "1000 K": 54.6}, "isochoric_heat_capacity_J_per_K_mol_atoms": {"50 K": 5.0, "100 K": 11.1, "200 K": 17.9, "298 K": 20.9, "600 K": 23.7, "1000 K": 24.5}, "isochoric_specific_heat_at_298_K_J_per_g_K": 0.53, "mean_on_site_force_constant_N_per_m": {"Na": 57, "Pt": 875, "F": 152}, "rms_displacement_along_one_axis_at_298_K_Å": {"Na": 0.136, "Pt": 0.116, "F": 0.157}, "rms_displacement_along_one_axis_at_0_K_Å": {"Na": 0.067, "Pt": 0.036, "F": 0.07}, "rms_displacement_by_axis_at_298_K_Å": {"Na": {"c": 0.139, "perpendicular to c": 0.134}, "Pt": {"c": 0.127, "perpendicular to c": 0.11}, "F": {"c": 0.168, "perpendicular to c": 0.151}}}, "ground_state": {"method": "r²SCAN", "program": "dft", "energy_above_hull_meV_per_atom": 0, "magnetic_order": "none"}, "notes_on_the_results": {"notes": ["For the interpolation, each force constant, apart from the dipoles' part, which is summed by Ewald's method, is shared among its pair's periodic images, with weights that fall as the seventh power of their distance, and the shares are then adjusted to meet Born and Huang's conditions of rotational invariance and zero stress. That leaves the modes at the superlattice's own wavevectors as they were calculated.", "The zone's boundary is listed only where a wave doubles the cell. The softest mode there has 53% of its kinetic energy on Pt and 41% on F. F moves furthest.", "The dispersion's lines are in the reciprocal axes of the conventional cell, and run from Γ up to the wave that doubles the primitive cell. A point with * is interpolated, which is least sure for the lowest branches, and can make a real mode imaginary, or an imaginary one real. At ζ = 0 the longitudinal modes have their shift for that direction."]}, "run_times": {"this_property": ["r²SCAN single point (27 atoms, 72 k-points): 39 s on 4 vCPUs (Intel Xeon).", "r²SCAN single point, 127 runs: from 9 s (27 atoms, 72 k-points) to 2.1 min (54 atoms, 36 k-points) on 16 vCPUs, summing to 1.9 h.", "r²SCAN DFPT permittivity and Born charges with their ground state (27 atoms, 36 k-points, further k-points of its own for the field's response): 25 s on 16 vCPUs (Intel Xeon).", "phonopy, phonon spectrum and thermal properties from given force constants (27 atoms): 6 s on 4 vCPUs (AMD EPYC).", "phonopy, phonon spectrum and thermal properties from given force constants (27 atoms): 66 s on 1 vCPU (Intel Xeon).", "phonopy, phonon density of states from given force constants (27 atoms): 21 s on 1 vCPU (Intel Xeon).", "phonopy, phonon dispersion from given force constants (27 atoms): 1 s on 1 vCPU (Intel Xeon).", "Together these used 31 vCPU-hours."]}}